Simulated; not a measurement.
{"formula": "Sc(NO3)3·5H2O", "space_group": "P-1", "property": "effective masses", "method": {"name": "r²SCAN+rVV10 without spin–orbit coupling or phonons, as the bare bands' conductivity masses, averaged over each edge's carriers at 300 K", "program": "The DFT code and BoltzTraP2 26.3.1"}, "notes": ["A carrier's mass is the harmonic mean over directions.", "The distance to the next band is the least at one k-point, among the states within 0.1 eV of the edge.", "A density-of-states mass gives the effective density of states at 300 K, and can lie under the conductivity mass where a band isn't parabolic.", "Values are capped at 50 mₑ. A heavier mass is only rough, and the interpolation's noise can make it far too light.", "Coordinates of k are in the reciprocal axes of the conventional cell.", "The remaining notes are on the crystal's structure and ground state.", "In a crystal of molecules, the gap in r²SCAN+rVV10 was typically 35 to 45% narrower than by G₀W₀ in our tests."], "structure": {"cell": {"a": 7.963, "b": 8.459, "c": 9.187, "alpha": 85.54, "beta": 70.12, "gamma": 66.71}, "sites": [["Sc", "2i", 0.1735, 0.1996, 0.2237], ["N", "2i", 0.1671, 0.0539, 0.9747], ["N", "2i", 0.3965, 0.9241, 0.3414], ["N", "2i", 0.4716, 0.4966, 0.7743], ["H", "2i", -0.0091, 0.5706, 0.2393], ["H", "2i", 0.06, 0.157, 0.7434], ["H", "2i", 0.1111, 0.5157, 0.8342], ["H", "2i", 0.1213, 0.7119, 0.2973], ["H", "2i", 0.1388, 0.8657, 0.5616], ["H", "2i", 0.149, 0.2947, 0.5116], ["H", "2i", 0.2366, 0.7191, 0.6587], ["H", "2i", 0.3148, 0.3514, 0.3915], ["H", "2i", 0.3564, 0.3715, 0.0033], ["H", "2i", 0.5276, 0.2033, 0.0228], ["O", "2i", 0.0015, 0.4618, 0.1969], ["O", "2i", 0.0169, 0.2555, 0.683], ["O", "2i", 0.093, 0.2141, 0.0035], ["O", "2i", 0.1115, 0.791, 0.6452], ["O", "2i", 0.1692, 0.9846, 0.8625], ["O", "2i", 0.2097, 0.9832, 0.3946], ["O", "2i", 0.2048, 0.3204, 0.4034], ["O", "2i", 0.2421, 0.9657, 0.0734], ["O", "2i", 0.3096, 0.5157, 0.8757], ["O", "2i", 0.3784, 0.6166, 0.2126], ["O", "2i", 0.3913, 0.2782, 0.0735], ["O", "2i", 0.4647, -0.0017, 0.2258], ["O", "2i", 0.4758, 0.5937, 0.6642], ["O", "2i", 0.496, 0.8082, 0.3996]], "relaxed_in": "r²SCAN+rVV10", "starting_structure": "a measured one from the Crystallography Open Database"}, "values": {"electron_mass_mₑ": "over 50", "electron_masses_by_direction_mₑ": {"at 22° from [10−1]": 44, "at 19° from c": "over 50", "at 4° from the normal to the ac plane": "over 50"}, "electron_density_of_states_mass_mₑ": 18, "effective_density_of_conduction_states_at_300_K_per_cm3": 1.9e+21, "conduction_bottom_at": "near k = (−0.25, 0.29, 0.29)", "distance_to_the_next_conduction_band_eV": 0.09, "hole_mass_mₑ": "over 50", "hole_masses_by_direction_mₑ": {"at 4° from [1−10]": "over 50", "at 14° from [11−1]": "over 50", "at 16° from [011]": "over 50"}, "hole_density_of_states_mass_mₑ": 32, "effective_density_of_valence_states_at_300_K_per_cm3": 4.5e+21, "valence_top_at": "zone-boundary point k = (0, 0.5, 0)", "distance_to_the_next_valence_band_eV": 0.0}, "ground_state": {"method": "r²SCAN+rVV10", "program": "dft", "energy_above_hull_meV_per_atom": 0, "magnetic_order": "none"}, "notes_on_the_results": {"notes": ["Electrons, whose edge lies at a point near k = (−0.25, 0.29, 0.29): 43.6 mₑ at 22° from [10−1], 71 at 19° from c and 170 at 4° from the normal to the ac plane, with a harmonic mean of 70. Their density-of-states mass, with all bands and valleys, is 17.7 mₑ. At the edge's own wavevector, the next band lies 0.16 eV higher. Among the states within 0.1 eV of the edge, that vertical distance falls to about 0.09 eV.", "The valence band comes within 0.02 eV of its top at a point near k = (−0.25, 0.29, 0.29) too.", "Holes, whose edge lies at the zone-boundary point k = (0, 0.5, 0): 120 mₑ at 4° from [1−10], 650 at 14° from [11−1] and 870 at 16° from [011], with a harmonic mean of 270. Their band comes within 0.02 eV of that edge at a point near k = (−0.25, 0.29, 0.29), where the gap counts as direct. Their density-of-states mass, with all bands and valleys, is 31.6 mₑ. At the edge's own wavevector, the next band lies 0.01 eV lower. Among the states within 0.1 eV of the edge, that vertical distance falls to zero.", "The remaining notes are on the crystal's structure and ground state.", "Its volume ends 6% smaller than in the measured structure from which it began. The calculation leaves out thermal and zero-point expansion."], "on_the_method": {"known_error": "We have no test on crystals of molecules or on bands as narrow as its electrons' and holes', whose masses depend strongly on the functional, and whose real carriers often hop as small polarons."}}, "run_times": {"this_property": ["r²SCAN+rVV10 single point with band energies, 5 runs (56 atoms, 18 k-points): from 18 s (bands at 2 k-points) to 1.7 min (bands at 320 k-points) on 16 vCPUs (Intel Xeon), summing to 4.0 min.", "BoltzTraP2, band interpolation and Boltzmann transport (56 atoms, 7 bands, 61 irreducible k-points): 3 s on 4 vCPUs (AMD EPYC).", "Together these used 64 vCPU-minutes."]}}